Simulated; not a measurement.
{"formula": "Cs2K2HgSb2", "space_group": "R-3m", "property": "band gap", "method": {"name": "HSE06, without phonons or spin–orbit coupling, but for the values that name the coupling", "program": "dft", "known_error": "In our tests on 150 semiconductors to which it gave 1 to 4 eV, HSE06 missed the measured gap by 0.3 eV on average, and was up to about 1 eV too narrow in ionic ones."}, "notes": ["The change that spin–orbit coupling makes to the gap is from HSE06 made self-consistent with it.", "In our tests on 16 gaps under 4 eV, HSE06 with the coupling was 0.2 eV narrower than measured on average, and it can be 1 eV narrower in an ionic crystal.", "Coordinates of k are in the reciprocal axes of the conventional cell."], "values": {"band_gap_eV": 1.38, "gap_type": "indirect", "valence_top_at": "zone-boundary point k = (0.5, 0, 0.5)", "conduction_bottom_at": "Γ", "least_direct_gap_eV": 1.5, "least_direct_gap_at": "Γ", "band_gap_with_spin_orbit_eV": 1.31, "gap_type_with_spin_orbit": "direct, or nearly so", "least_direct_gap_with_spin_orbit_eV": 1.31}, "structure": {"cell": {"a": 6.09, "c": 31.932}, "sites": [["Cs", "6c", 0, 0, 0.2038], ["K", "6c", 0, 0, 0.3801], ["Hg", "3a", 0, 0, 0], ["Sb", "6c", 0, 0, 0.0829]], "relaxed_in": "r²SCAN+rVV10", "starting_structure": "a calculated one from the Open Quantum Materials Database"}, "ground_state": {"method": "r²SCAN+rVV10", "program": "dft", "energy_above_hull_meV_per_atom": 17, "band_gap_eV": 1.05, "band_gap_with_spin_orbit_eV": 1.0, "magnetic_order": "none"}, "run_times": {"this_property": ["HSE06 single point with band energies, 2 runs (7 atoms): 15 s (49 k-points, bands at 5 k-points) and 20 s (16 k-points, bands at 1 k-point) on 16 vCPUs.", "HSE06+SOC single point with band energies (7 atoms, 16 k-points, bands at 1 k-point): 29 s on 16 vCPUs (AMD EPYC).", "Together these used 17 vCPU-minutes."]}}